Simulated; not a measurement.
{"formula": "Fe6RhPd", "space_group": "Cmmm", "property": "orbital make-up of the electronic states", "method": {"name": "r²SCAN, with Löwdin's projections of the states", "program": "our DFT code", "known_error": "In our tests on 61 crystals, our DFT code and VASP agreed within 0.05 eV on a centre and 1 point on a share nine times in ten, but another choice of orbitals often changes a share by 10 to 60% of itself, and typically moves a centre by 0.1 eV, or by 0.3 for an early metal's d and 0.7 for a metal's p."}, "notes": ["Our DFT code projects the states on free atoms' orbitals, made orthogonal by Löwdin's method, and our own script averages over energy, so counts and shares are approximate.", "A shell's centre is the mean energy of the middle 80% of its filled states, over all its element's atoms, and its marks are the means around their 10% and 90% points. Its count includes its share of the bonds, so a formally empty shell has one too.", "Energies are from the Fermi level, and states are counted down to −12 eV. A shell may have gaps between its marks, so its centre is a mean and needn't be a level. Weight in a distant band can pull a mark far out, and the centre too.", "Densities of states are of both spins, and are converged to about 5%, except beside narrow peaks and in dips. Those at the Fermi level are averaged over about 0.1 eV, so beside a steep edge they take in its tail.", "The rest of the states lies in shells that aren't named, such as most elements' outer s, or in no orbital, as between the atoms. Most metals' empty p shells aren't projected on, so their neighbours' counts and shares take in part of that weight.", "The remaining notes are on the crystal's structure and ground state.", "r²SCAN puts the magnetic metals Cr, Fe and Co too low in energy beside many of their compounds, so one that has been made can seem unstable, most of all where that element is among its competing phases.", "r²SCAN can give a metal moments that are too large, or that the real one lacks, and can choose the wrong order."], "caution": "The crystal's structure or ground state is in some doubt; see the notes after the results.", "values": {"filled_shells": {"Fe 3d": {"electrons_per_atom": 6.7, "centre_eV": -2.93, "lower_mark_eV": -5.1, "upper_mark_eV": -1.0}, "Rh 4d": {"electrons_per_atom": 8.4, "centre_eV": -3.37, "lower_mark_eV": -5.5, "upper_mark_eV": -1.5}, "Pd 4d": {"electrons_per_atom": 9.2, "centre_eV": -4.36, "lower_mark_eV": -5.9, "upper_mark_eV": -2.3}}, "states_at_the_fermi_level_per_eV_per_atom": 0.61, "mean_states_per_eV_per_atom_in_ranges_from_the_fermi_level": {"−1.5 to 0 eV": 0.85, "−0.3 to 0 eV": 0.45, "0 to 0.3 eV": 0.73, "0 to 1.5 eV": 0.83}, "shares_at_the_fermi_level_percent": {"Fe 3d": 66, "Pd 4d": 9, "Rh 4d": 6, "the rest": 18}, "states_at_the_fermi_level_per_eV_per_atom_of_its_element": {"Fe 3d": 0.54, "Rh 4d": 0.31, "Pd 4d": 0.45}}, "structure": {"cell": {"a": 5.849, "b": 8.357, "c": 4.177}, "sites": [["Fe", "4e", 0.25, 0.25, 0], ["Fe", "4h", 0.2436, 0, 0.5], ["Fe", "4j", 0, 0.2515, 0.5], ["Rh", "2a", 0, 0, 0], ["Pd", "2b", 0.5, 0, 0]], "relaxed_in": "r²SCAN", "starting_structure": "a calculated one from the Alexandria database"}, "ground_state": {"method": "r²SCAN", "program": "our DFT code", "energy_above_hull_meV_per_atom": 47, "magnetic_order": "ferromagnetic"}, "notes_on_the_results": {"notes": ["Within 1.5 eV of the Fermi level the density of states, per eV and atom and averaged over about 0.1 eV, is highest (1.53) at the lower end of that range. Within 1.5 eV of the Fermi level it is lowest (0.35) at −0.25 eV.", "The remaining notes are on the crystal's structure and ground state.", "The ground state leaves out spin–orbit coupling, which is strong on Rh, and can change or remove the moments, and with them the order and any gap."]}, "run_times": {"this_property": ["Our DFT code, r²SCAN single point with density of states (8 atoms, 576 k-points, 3,136-point k-mesh for the density of states, spin-polarised): 50 s on 16 vCPUs (AMD EPYC)."]}}